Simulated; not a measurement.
{"material": "amorphous Si₆₉Zr₁₈Al₁₃ oxynitride with 58% N", "nominal_atomic_percent": {"Al": 5.2, "N": 34.8, "O": 25.2, "Si": 27.6, "Zr": 7.2}, "how_its_cells_were_made": "The learned potential PET-MAD-S 1.6 cooled 6 melts of about 98 atoms (starting temperature 3700 to 4300 K) at 82 to 95 K/ps, with its pressure corrected to DFT's, to 45% of their starting temperature, and then to 300 K in a few ps. VASP, in r²SCAN+rVV10 without spin, then relaxed each glass's atoms and volume at 0 K. Springs kept the hot anions from pairing. So fast a quench leaves more disorder than a real glass has, and the composition may really crystallise or unmix.", "cell": "Number 5 of 6. One cell's values scatter about the glass's.", "atoms_in_the_cell": {"Al": 5, "N": 33, "O": 24, "Si": 26, "Zr": 7}, "structure": {"method": "A learned potential's quench, last relaxed in r²SCAN+rVV10 by our DFT code.", "cubic_cell_side_angstrom": 10.523, "positions_angstrom": {"Al": [[6.63, 2.7, 4.18], [9.03, 6.7, 7.28], [1.67, 10.07, 4.33], [1.76, 5.35, 3.18], [2.32, 6.2, 8.14]], "N": [[4.89, 9.3, 5.08], [3.5, 6.26, 4.32], [8.09, 3.28, 5.18], [0.58, 0.61, 3.31], [2.32, 6.68, 1.96], [5.7, 1.51, 5.32], [5.68, 6.63, 6.75], [2.24, 4.7, 0.25], [6.48, 6.6, 9.45], [3.01, 0.9, 4.47], [6.8, 2.31, 2.36], [9.2, 6.59, 3.13], [2.21, 0.64, 9.55], [8.29, 8.51, 10.33], [3.91, 5.54, 8.74], [0.36, 9.48, 8.38], [1.3, 4.72, 7.69], [2.57, 7.52, 6.8], [4.73, 1.25, 0.55], [0.44, 4.37, 2.27], [5.45, 0.01, 3.01], [2.34, 8.44, 4.05], [10.32, 10.32, 0.56], [1.68, 2.05, 1.25], [0.91, 6.13, 4.74], [10.41, 3.49, 9.96], [9.35, 3.33, 7.68], [9.31, 5.79, 8.82], [8.3, 4.63, 1.39], [0.58, 3.05, 5.47], [7.72, 2.73, 10.18], [5.6, 4.28, 4.54], [1.64, 7.17, 9.57]], "O": [[5.34, 4.19, 10.49], [3.18, 4.04, 5.9], [6.93, 8.09, 3.67], [5.78, 9.0, 8.65], [4.68, 1.02, 7.89], [9.38, 1.07, 6.12], [9.47, 2.06, 1.67], [9.27, 8.29, 4.86], [0.01, 7.56, 7.12], [7.24, 0.18, 0.84], [7.16, 10.11, 6.63], [0.8, 9.65, 5.86], [4.7, 8.02, 2.49], [6.34, 4.39, 8.04], [9.72, 1.02, 8.94], [3.51, 2.83, 9.61], [8.74, 5.96, 5.76], [6.99, 1.81, 7.91], [8.2, 8.13, 7.87], [2.97, 3.97, 3.36], [2.24, 2.05, 7.29], [8.82, 9.34, 2.4], [10.45, 6.41, 0.75], [2.87, 9.85, 7.35]], "Si": [[1.66, 6.34, 0.5], [8.08, 2.9, 1.41], [5.49, 5.86, 8.25], [3.01, 0.83, 7.98], [5.55, 8.93, 3.54], [6.27, 0.93, 6.78], [3.07, 1.58, 0.2], [4.64, 0.44, 4.52], [7.07, 8.17, 9.16], [0.99, 3.62, 0.78], [3.97, 4.62, 4.57], [1.79, 3.49, 6.61], [6.0, 0.92, 1.7], [9.86, 6.63, 4.71], [9.47, 2.71, 6.02], [8.49, 8.13, 3.37], [2.24, 7.12, 5.15], [3.75, 4.45, 10.01], [0.51, 0.18, 9.53], [9.66, 5.46, 1.94], [1.44, 8.86, 7.16], [9.14, 2.5, 9.18], [0.22, 0.99, 1.75], [10.39, 4.45, 8.5], [8.6, 9.77, 0.84], [3.29, 7.47, 3.03]], "Zr": [[5.71, 2.35, 9.4], [9.23, 9.77, 6.65], [10.17, 7.73, 9.46], [6.9, 4.78, 5.97], [7.58, 5.01, 10.01], [4.77, 8.44, 6.91], [1.7, 2.29, 3.83]]}}, "density": {"method": "The volume that VASP's r²SCAN+rVV10 gave after the learned potential's quench.", "known_error": "It was 4% from the measured density (root mean square) in 45 oxide glasses and dense films.", "g_per_cm3": 3.35}, "thermal_conductivity": {"method": "Calculated by the harmonic theory of Allen and Feldman, in r²SCAN+rVV10 without spin, by our plane-wave PAW DFT code. That relaxed the cell's atoms again at its volume, to 0.003 eV/Å, and found its force constants by perturbation theory, at 500 eV and Γ. They were interpolated to 4×4×4 wavevectors, with the long-ranged forces of the Born charges. A mode's diffusivity sums its couplings to the others by the heat flux, and we gave that sum's delta function a Gaussian's standard deviation of 1.7 meV, which is four spacings of the lower half of the modes. The modes have Bose–Einstein statistics, and the structure is frozen at every temperature. Anharmonicity, the long free paths of sound waves, any electrons' heat and a film's interfaces are left out.", "known_error": "It usually reads low, and it failed its check on films. For about 55 bulk oxide glasses at room temperature, it gave a median 0.8 of the measured value, and 0.65 to 1.1 for eight in ten. About a quarter of those were measured as diffusivities, which we multiplied by our own heat capacities. For 19 oxide and nitride films the median was 0.8 too, but that range was 0.5 to 1.6, and it predicted the changes between one laboratory's films no better than assuming none. In–Zn and In–Ga–Zn oxides read 0.45 to 0.75, and no oxide of Hf or Zr could be checked. Other temperatures are nearly unchecked, and the cold values can be much lower still, as Si₃N₄'s was at 100 K.", "at_300_k_w_per_m_k": 0.961, "along_x_y_and_z_at_300_k_w_per_m_k": [1.07, 0.91, 0.905], "by_temperature_w_per_m_k": {"100 K": 0.384, "150 K": 0.589, "200 K": 0.748, "250 K": 0.869, "300 K": 0.961, "400 K": 1.09, "500 K": 1.16, "600 K": 1.21}}, "dielectric_response": {"method": "Perturbation theory in r²SCAN+rVV10 by our DFT code, on a shifted 2×2×2 mesh, with the ions' part from the harmonic modes at Γ. One soft mode can dominate that part in a cell.", "known_error": "These weren't themselves checked against measurements. In 356 oxide cells both constants were a median 2% above those of a method in VASP, whose static constant erred by about 25% against measured oxides. That one was 1.6 to 1.8 times too high for five of nine films with much La or Zr, and only 0.4 to 0.6 of the four highest measured constants, those of Nb₂O₅, SrTa₂O₆, LaLuO₃ and a bismuth borate.", "electronic_dielectric_constant": 3.83, "static_dielectric_constant": 9.67, "mean_born_charges_e": {"Al": 2.63, "N": -2.47, "O": -2.09, "Si": 3.35, "Zr": 4.48}}, "run_times": ["r²SCAN+rVV10 relaxation, perturbation theory with a field and Allen–Feldman sums in our DFT code (95 atoms): 448 s on 16 vCPUs (AMD EPYC)."]}